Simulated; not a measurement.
{"material": "amorphous SiO₂/largely crystalline HfO₂ with an oxide layer of 75% Ba and 25% Po", "family": "dipole layers between amorphous silica and largely crystalline hafnia", "design": {"dopant": "Ba", "codopant": "Po", "share": 25}, "added_cations_1e14_per_cm2": {"Ba": 5.44, "Po": 1.81}, "method": "Learned potentials made this structure. NEP89 quenched the two films, and PET-MAD relaxed them, and then, with every mass set to 25 u, melted the middle of the stack at 5000 K, held it at 3200 K for 4.5 ps, cooled it to 1400 K in 9 ps and then to 100 K, and relaxed it. r²SCAN at 500 eV (PAW, Γ point, dipole correction) then relaxed it for up to 12 steps, towards 0.12 eV/Å. Atoms tagged 0 stayed where the potentials put them, and those tagged 2 moved as one body. The undoped stacks' and crystalline oxides' values were calculated beforehand in the DFT code, with the same PAW files. A threshold shift is the vacuum step of a blank, which is the same stack with a layer of HfO₂, less this stack's.", "check_against_measurements": "This method missed its check: for six elements, differences between mean shifts were 0.32 V off, where 0.25 was allowed and predicting no change gives 0.44. That supports a large change's direction, and not its size. The other quantities are unchecked. No measured shift was compared for Ba. No measured shift was compared for Po.", "limits": "There is no silicon channel, gate metal or fixed charge, and the layer was put at the interface by hand. The potentials have no explicit long-range electrostatics. PET-MAD's energies favour large dipoles more than r²SCAN's do, so it probably exaggerates differences between layers. The slab's free faces can set its gap. The melt's height is fixed by an assumed volume for each oxide, which the added thickness mostly repeats.", "note": "This is one small glass. Its step scatters from glass to glass by 0.6 to 1.2 V, depending on the layer, so only the mean of many is a prediction. A state's shares are as the DFT code divides it among the atoms, and another division would give other shares.", "zero_of_the_shifts": "The blank only adds HfO₂ to HfO₂, which should shift nothing, yet its vacuum step lies 0.26 ± 0.05 V from that of the stack with no layer, for an unknown cause. So the zero of these shifts is unsure by about that much, and those from the blank were mostly more negative than the measured ones.", "threshold_shift_of_all_cells_V": {"mean": -1.208, "standard_error": 0.083, "cells": 128, "mean_from_the_stack_with_no_layer": -0.944}, "r2SCAN": {"vacuum_step_hafnia_less_silica_eV": -0.418, "slab_gap_eV": 3.22, "highest_filled_state_shares": {"Si": 0.01, "O": 0.93, "Hf": 0.03, "Ba": 0.01, "Po": 0.02}, "lowest_empty_state_shares": {"Si": 0.02, "O": 0.42, "Hf": 0.02, "Ba": 0.08, "Po": 0.45}, "threshold_shift_V": -1.055, "largest_force_left_eV_per_angstrom": 0.095, "dopants": {"Ba": {"effective_coordination_number": 4.66, "oxygen_bond_angstrom": 2.662, "share_of_its_oxygens_on_Si": 0.5, "share_of_its_oxygens_on_Hf": 0.45}, "Po": {"effective_coordination_number": 3.58, "oxygen_bond_angstrom": 2.084, "share_of_its_oxygens_on_Si": 0.43, "share_of_its_oxygens_on_Hf": 0.43}}, "Si_O_Si_bridges": 43, "oxygens_on_one_Si": 10, "O_O_bonds": 0}, "structure_from_the_learned_potentials": {"cell_angstrom": [10.5, 10.5, 30.0], "elements": "Si Si O O O O O Si O O Si O O O Si O O O Si O O Si Si O O O O Si O O O O Si O Si O Si O Si O O O O O Si O Si Si Si O O Si Si O O O O O O Si O O O O O Si O Si Si O Si O O O O Hf O Hf Hf Hf O O O O O O Hf Hf Hf O O O Hf Hf Hf O O O O O Hf O O O O Hf Hf O O Hf O Hf O O O Hf Hf O O O Hf Hf O O Hf O Hf Hf O Hf O Hf O O O O O O O O O O O O O O Ba O Po O O Po Ba Ba O Ba O Ba O O Ba O", "tags": "000111010100000011001001000110110001111011011111100000000101101100010110222122122112112112122112112122221111222212121212121111222122111111112222111111111111111111", "positions_angstrom": [[7.484, 8.54, 6.342], [7.099, 0.85, 6.331], [1.597, 6.34, 6.0], [8.741, 8.007, 20.003], [5.424, 4.61, 12.306], [0.094, 0.514, 11.243], [4.735, 9.194, 9.009], [1.64, 7.887, 11.178], [6.748, 2.186, 5.464], [8.422, 9.596, 11.85], [2.865, 2.581, 6.467], [6.34, 3.605, 7.575], [8.898, 7.745, 6.389], [1.711, 3.65, 6.03], [1.023, 4.974, 6.642], [5.766, 0.5, 7.23], [3.702, 2.696, 13.033], [8.016, 4.592, 11.942], [5.43, 6.338, 6.106], [4.28, 2.982, 5.827], [6.598, 2.482, 11.174], [6.027, 9.98, 8.481], [9.657, 0.68, 8.161], [9.986, 2.901, 11.503], [5.428, 6.012, 7.721], [2.886, 7.628, 7.957], [1.308, 4.886, 8.244], [3.831, 4.078, 12.267], [1.696, 6.495, 10.359], [9.919, 5.189, 6.45], [6.584, 0.235, 9.792], [10.365, 5.038, 12.965], [6.574, 5.019, 8.358], [10.076, 2.051, 8.955], [5.82, 3.424, 6.034], [1.807, 2.142, 10.344], [5.709, 1.129, 10.901], [3.342, 9.447, 14.428], [9.884, 4.805, 14.536], [6.456, 7.503, 5.676], [4.344, 1.513, 10.077], [10.005, 5.148, 10.267], [7.07, 8.876, 7.89], [2.953, 5.197, 13.028], [6.596, 4.089, 11.345], [6.434, 4.875, 9.93], [9.612, 4.468, 11.676], [3.339, 7.945, 13.904], [9.647, 9.704, 10.862], [3.097, 2.569, 8.067], [2.08, 8.963, 5.871], [1.762, 10.338, 6.701], [2.645, 7.499, 6.352], [8.332, 1.097, 7.351], [2.472, 10.2, 8.145], [7.482, 9.965, 5.531], [10.321, 6.966, 8.4], [2.626, 8.91, 10.376], [4.007, 6.961, 5.663], [0.614, 5.877, 9.34], [4.83, 7.394, 13.668], [2.395, 1.121, 5.946], [9.41, 9.995, 9.256], [3.569, 3.946, 10.588], [0.201, 0.15, 7.031], [9.241, 6.435, 7.279], [7.943, 5.784, 7.971], [0.225, 1.941, 10.452], [3.154, 8.936, 8.879], [0.12, 8.411, 11.082], [3.228, 2.62, 9.698], [5.884, 4.93, 5.378], [5.531, 4.206, 22.605], [5.533, 7.707, 22.599], [8.059, 0.713, 22.8], [0.063, 7.548, 20.471], [8.056, 7.711, 22.796], [4.274, 0.706, 24.183], [5.503, 0.852, 20.331], [9.524, 4.209, 24.195], [2.804, 7.703, 22.79], [1.495, 5.975, 20.985], [3.842, 0.446, 19.136], [0.284, 0.719, 22.601], [4.264, 2.478, 20.607], [4.254, 5.812, 20.622], [4.276, 4.204, 24.188], [8.093, 2.335, 19.008], [2.328, 9.508, 18.98], [5.564, 2.458, 24.562], [1.546, 2.462, 20.947], [0.28, 4.207, 22.612], [9.525, 7.71, 24.183], [7.873, 6.282, 19.189], [0.341, 4.204, 20.548], [3.125, 2.452, 24.617], [9.078, 9.932, 16.417], [1.277, 0.888, 18.943], [0.316, 9.461, 24.546], [1.16, 7.576, 18.824], [1.693, 9.457, 23.078], [0.282, 7.705, 22.601], [2.808, 0.71, 22.792], [3.126, 9.454, 24.604], [6.772, 6.007, 20.967], [0.041, 0.878, 20.471], [5.47, 4.163, 20.333], [1.562, 4.239, 18.991], [8.375, 5.964, 24.616], [9.528, 0.71, 24.186], [5.535, 0.717, 22.603], [1.689, 2.457, 23.091], [0.562, 1.159, 14.922], [5.564, 9.458, 24.55], [2.33, 9.46, 17.113], [6.941, 5.959, 23.088], [2.78, 2.498, 19.105], [8.056, 4.21, 22.808], [6.46, 1.187, 18.563], [3.126, 5.959, 24.614], [5.326, 7.613, 20.474], [6.943, 9.461, 23.087], [0.863, 4.567, 15.454], [8.907, 0.469, 19.512], [0.459, 2.515, 16.274], [6.791, 2.435, 20.905], [4.273, 7.704, 24.178], [1.688, 5.954, 23.09], [8.377, 9.46, 24.614], [2.839, 5.924, 19.126], [0.315, 5.961, 24.562], [6.94, 2.46, 23.093], [3.58, 8.015, 19.604], [9.428, 2.519, 17.536], [3.027, 5.985, 17.14], [8.417, 7.298, 17.442], [9.647, 5.643, 19.933], [9.351, 3.316, 14.824], [6.153, 9.479, 20.85], [6.367, 9.199, 16.266], [8.377, 2.459, 24.622], [5.564, 5.958, 24.555], [0.316, 2.456, 24.565], [2.805, 4.206, 22.805], [2.435, 6.966, 14.894], [6.144, 7.26, 18.715], [8.674, 0.82, 14.174], [2.362, 2.501, 17.013], [2.901, 5.031, 15.282], [4.096, 4.135, 18.798], [7.131, 4.286, 18.954], [7.74, 9.327, 17.772], [6.608, 6.703, 15.668], [0.38, 7.955, 16.306], [9.079, 6.068, 15.019], [4.282, 0.318, 16.352], [1.035, 9.459, 20.823], [6.135, 8.384, 11.695], [2.257, 7.987, 12.627], [5.419, 0.218, 12.157], [2.402, 0.655, 12.905], [9.502, 2.733, 20.461]]}, "structure_after_r2SCAN": {"cell_angstrom": [10.5, 10.5, 30.0], "elements": "Si Si O O O O O Si O O Si O O O Si O O O Si O O Si Si O O O O Si O O O O Si O Si O Si O Si O O O O O Si O Si Si Si O O Si Si O O O O O O Si O O O O O Si O Si Si O Si O O O O Hf O Hf Hf Hf O O O O O O Hf Hf Hf O O O Hf Hf Hf O O O O O Hf O O O O Hf Hf O O Hf O Hf O O O Hf Hf O O O Hf Hf O O Hf O Hf Hf O Hf O Hf O O O O O O O O O O O O O O Ba O Po O O Po Ba Ba O Ba O Ba O O Ba O", "tags": "000111010100000011001001000110110001111011011111100000000101101100010110222122122112112112122112112122221111222212121212121111222122111111112222111111111111111111", "positions_angstrom": [[7.484, 8.54, 6.342], [7.099, 0.85, 6.331], [1.597, 6.34, 6.0], [8.579, 8.41, 19.785], [5.428, 4.539, 12.29], [-0.003, 0.521, 11.263], [4.735, 9.194, 9.009], [1.622, 7.879, 11.147], [6.748, 2.186, 5.464], [8.379, 9.521, 11.809], [2.865, 2.581, 6.467], [6.34, 3.605, 7.575], [8.898, 7.745, 6.389], [1.711, 3.65, 6.03], [1.023, 4.974, 6.642], [5.766, 0.5, 7.23], [3.981, 2.38, 12.845], [8.031, 4.487, 11.911], [5.43, 6.338, 6.106], [4.28, 2.982, 5.827], [6.603, 2.406, 11.167], [6.027, 9.98, 8.481], [9.657, 0.68, 8.161], [10.135, 2.956, 11.5], [5.428, 6.012, 7.721], [2.886, 7.628, 7.957], [1.308, 4.886, 8.244], [3.885, 3.868, 12.303], [1.69, 6.481, 10.348], [9.919, 5.189, 6.45], [6.621, 0.221, 9.77], [10.329, 5.16, 12.928], [6.574, 5.019, 8.358], [10.076, 2.051, 8.955], [5.82, 3.424, 6.034], [1.836, 1.974, 10.303], [5.702, 1.057, 10.896], [3.385, 9.346, 14.43], [9.849, 4.863, 14.495], [6.456, 7.503, 5.676], [4.378, 1.435, 10.009], [9.963, 5.167, 10.239], [7.07, 8.876, 7.89], [2.919, 4.775, 13.192], [6.599, 4.015, 11.333], [6.442, 4.826, 9.923], [9.632, 4.483, 11.667], [3.327, 7.863, 13.858], [9.614, 9.684, 10.844], [3.097, 2.569, 8.067], [2.08, 8.963, 5.871], [1.762, 10.338, 6.701], [2.645, 7.499, 6.352], [8.332, 1.097, 7.351], [2.472, 10.2, 8.145], [7.482, 9.965, 5.531], [10.321, 6.966, 8.4], [2.585, 8.917, 10.347], [4.007, 6.961, 5.663], [0.6, 5.868, 9.337], [4.798, 7.278, 13.585], [2.395, 1.121, 5.946], [9.418, 9.978, 9.234], [3.549, 3.848, 10.613], [0.201, 0.15, 7.031], [9.241, 6.435, 7.279], [7.943, 5.784, 7.971], [0.245, 1.92, 10.45], [3.154, 8.936, 8.879], [0.109, 8.411, 11.072], [3.243, 2.539, 9.698], [5.884, 4.93, 5.378], [5.343, 4.618, 22.378], [5.345, 8.119, 22.371], [7.871, 1.125, 22.572], [-0.107, 7.964, 20.268], [7.868, 8.123, 22.569], [4.087, 1.118, 23.955], [5.348, 1.253, 20.11], [9.336, 4.621, 23.967], [2.617, 8.115, 22.562], [1.335, 6.386, 20.766], [3.662, 0.849, 18.959], [0.096, 1.131, 22.374], [4.112, 2.899, 20.394], [4.125, 6.234, 20.417], [4.088, 4.616, 23.96], [7.916, 2.707, 18.766], [2.167, 9.915, 18.76], [5.376, 2.87, 24.335], [1.389, 2.846, 20.716], [0.092, 4.618, 22.384], [9.337, 8.121, 23.956], [7.754, 6.646, 18.971], [0.19, 4.593, 20.328], [2.937, 2.864, 24.39], [9.294, 10.216, 16.344], [1.077, 1.348, 18.611], [0.128, 9.873, 24.318], [1.038, 7.992, 18.65], [1.505, 9.869, 22.851], [0.094, 8.117, 22.373], [2.621, 1.121, 22.564], [2.938, 9.866, 24.376], [6.63, 6.408, 20.726], [-0.116, 1.292, 20.221], [5.332, 4.575, 20.105], [1.442, 4.625, 18.8], [8.187, 6.376, 24.388], [9.34, 1.122, 23.958], [5.347, 1.128, 22.376], [1.501, 2.868, 22.864], [0.615, 1.244, 14.773], [5.376, 9.869, 24.322], [2.241, 9.829, 16.908], [6.753, 6.371, 22.86], [2.669, 2.905, 18.905], [7.868, 4.622, 22.581], [6.275, 1.565, 18.331], [2.938, 6.371, 24.386], [5.217, 8.031, 20.223], [6.755, 9.873, 22.859], [0.784, 4.631, 15.432], [8.725, 0.845, 19.336], [0.374, 2.54, 16.16], [6.627, 2.84, 20.671], [4.085, 8.116, 23.95], [1.5, 6.366, 22.863], [8.189, 9.872, 24.387], [2.667, 6.366, 19.003], [0.127, 6.373, 24.334], [6.752, 2.872, 22.866], [3.47, 8.453, 19.376], [9.233, 2.767, 17.31], [2.764, 6.365, 17.033], [8.404, 7.63, 17.257], [9.522, 6.057, 19.721], [9.369, 3.333, 14.67], [6.012, 9.888, 20.623], [6.572, 9.576, 15.911], [8.189, 2.871, 24.394], [5.376, 6.37, 24.327], [0.128, 2.868, 24.337], [2.617, 4.617, 22.578], [2.338, 6.862, 14.687], [6.039, 7.656, 18.452], [8.647, 0.84, 14.048], [2.352, 2.915, 16.768], [2.824, 5.032, 15.445], [3.99, 4.54, 18.562], [6.992, 4.678, 18.705], [7.818, 9.66, 17.549], [6.552, 6.938, 15.592], [0.444, 8.088, 16.102], [8.979, 6.083, 14.987], [4.334, 0.495, 16.168], [0.861, 9.893, 20.574], [6.128, 8.249, 11.629], [2.289, 7.996, 12.56], [5.422, 0.057, 12.082], [2.396, 0.534, 12.869], [9.348, 3.146, 20.182]]}, "run_times": ["melt and quench of 2 cells with the learned potential PET-MAD, 64 runs (162 atoms): 1,970 to 12,846 s each on 4 vCPUs (AMD EPYC, Intel Xeon).", "r²SCAN relaxation, 128 runs (162 atoms): 371 to 2,532 s each on 16 vCPUs (AMD EPYC, Intel Xeon).", "HSE06 single point, 4 runs (162 atoms): 584 to 1,464 s each on 16 vCPUs (AMD EPYC, Intel Xeon)."]}